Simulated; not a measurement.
{"formula": "Er3Al5O12", "space_group": "Ia-3d", "property": "relaxed structure and ground state", "method": {"name": "optB88-vdW", "program": "VASP 6.6.1", "in_general": "The crystal is relaxed with density functional theory in VASP, a plane-wave PAW code, using optB88-vdW, a nonlocal van der Waals functional, with spin. DFT starts from a learned potential's guess (PET-MAD or PET-OMat) where that lies near the starting structure, and from the starting structure too where the guess goes far. A few collinear magnetic orders are tried wherever a moment survives, and the relaxation keeps the starting symmetry unless such an order lowers it. All this is at 0 K, for perfectly ordered crystals, without zero-point energy, spin–orbit coupling or a Hubbard U. VASP gives the energies, forces and stresses, and our own optimiser moves the atoms and the cell, with the stress corrected for the finite cutoff.", "caveats": ["Holding 4f in the core can leave false steps in formation energy against La and Lu, which keep it in the valence. We haven't measured them in optB88-vdW. A frozen 4f shell overstates the lanthanides' contraction. In our r²SCAN tests against measured cells, insulators' volumes were typically 2% too large with Pr or Nd and 1 to 2% too small with Dy to Tm, against 0.5% too large with Y, La or Lu.", "Our PAW files hold the 4f electrons of Er in the core, as those of a trivalent ion, so its 4f moments and levels are left out unless a method treats that shell by name."]}, "notes": ["Er is calculated as trivalent, with its 4f electrons held in the core, so their moment and levels are left out.", "Holding 4f in the core can leave false steps in formation energy against La and Lu, which keep it in the valence. We haven't measured them in optB88-vdW. A frozen 4f shell overstates the lanthanides' contraction. In our r²SCAN tests against measured cells, insulators' volumes were typically 2% too large with Pr or Nd and 1 to 2% too small with Dy to Tm, against 0.5% too large with Y, La or Lu."], "values": {"volume_Å3_per_atom": 10.82, "density_g_per_cm3": 6.36, "formation_energy_eV_per_atom": -3.614, "band_gap_eV": 4.79, "least_direct_gap_eV": 4.79, "magnetic_order_without_4f_moments": "none"}, "structure": {"cell": {"a": 12.008}, "sites": [["Er", "24c", 0.125, 0, 0.25], ["Al", "16a", 0, 0, 0], ["Al", "24d", 0.375, 0, 0.25], ["O", "96h", 0.03, 0.052, 0.6493]], "relaxed_in": "optB88-vdW", "starting_structure": "a measured one from the Crystallography Open Database", "before_relaxation": {"space_group": "Ia-3d", "cell": {"a": 11.983}, "sites": [["Er", "24c", 0.125, 0, 0.25], ["Al", "16a", 0, 0, 0], ["Al", "24d", 0.375, 0, 0.25], ["O", "96h", 0.0303, 0.051, 0.649]]}}, "measured": ["Measured at 295 K: a = 11.983 Å (Dobrzycki et al., Inorganic Chemistry, 2004; COD 4312132). The relaxed volume is 0.6% larger. In the measured cell, the relaxed fractional coordinates put every atom within 0.02 Å of its measured place."], "notes_on_the_results": {"notes": ["Relaxed Er₃Al₅O₁₂: space group Ia-3d, 80 atoms in the primitive cell, 10.82 Å³ per atom, 6.36 g/cm³", "Neighbours: Er has 8 O (4 at 2.31 and 4 at 2.42 Å). Al1 has 6 O at 1.93 Å [AlO₆ octahedron, angles 86 to 94°]. Al2 has 4 O at 1.78 Å [AlO₄ tetrahedron, angles 100 to 114°]. O has 2 Al at 1.78 and 1.93 Å (130° apart) and 2 Er at 2.31 and 2.42 Å. The shortest Er–Al distance is 3.00 Å, Al–Al 3.36 Å and Er–Er 3.68 Å.", "Formation energy: −3.614 eV per atom, from hcp Er (space group P6_3/mmc), fcc Al (space group Fm-3m) and O₂ molecules.", "Magnetism: no moments survive from a start with parallel spins. Er's 4f moment is left out, since its 4f electrons are held in the core.", "Band gap (optB88-vdW): 4.79 eV, direct, at Γ."]}, "run_times": {"this_calculation": ["The learned potential PET-OMat, first guess at the structure, which DFT may not use (80 atoms): 11 s on 4 vCPUs (Intel Xeon).", "VASP, optB88-vdW single point, 2 runs (80 atoms): 6.2 min (3×3×3 k-mesh) and 7.0 min (2×2×2 k-mesh, spin-polarised, light settings) on 32 vCPUs (AMD EPYC).", "The learned potential PET-OMat, finite-difference Hessian to precondition DFT's relaxation (80 atoms): 12 s on 4 vCPUs (AMD EPYC).", "VASP, optB88-vdW relaxation (80 atoms, 2×2×2 k-mesh, 3 steps): 11 min on 32 vCPUs (AMD EPYC).", "VASP, optB88-vdW single point with band energies (80 atoms, 3×3×3 k-mesh, bands at 10 k-points): 16 min on 32 vCPUs (AMD EPYC).", "Together these used 21 vCPU-hours."]}}